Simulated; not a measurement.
{"material": "amorphous Ta₁O₁.₈₂N₀.₄₅ on 4H-SiC", "family": "amorphous insulators on GaN and silicon carbide", "design": {"channel": "4H-SiC", "host": "Ta", "guest": null, "share": 0.2, "nitrogen": 0.2}, "what": "one periodic stack of amorphous Ta₁O₁.₈₂N₀.₄₅ and 4H-SiC(0001), with two interfaces", "formula": "Ta29C120H24N15O62Si120", "method": "Quenched from the melt with the learned potential PET-MAD, and partly relaxed in r²SCAN with the channel's inner planes held. The barriers use this stack's line-up, HSE06 edges for the channel, and dielectric-dependent PBE0 edges for the vibrating glass. The channel is two mirrored halves, whose backs are capped with hydrogen and face each other across a gap.", "check_against_measurements": {"summary": "Barriers for holes were compared with 18 photoemission values from three groups, mostly of simple oxides on GaN. A change of insulator within one group's values was 0.63 eV off, against 1.03 eV for predicting no change, but among the metal oxides alone it was hardly better than predicting no change. Barriers for electrons failed the same check (1.6 eV off, no better than no change), and oxynitrides, the interface's own dipole and the other properties are unchecked.", "properties": {"barrier for holes": {"bar": "missed, with an error in a change of 0.63 eV, where 0.5 was allowed and predicting no change gives 1.03", "least_change_taken_as_resolved": "0.65 eV"}}, "failed": {"barrier for electrons": "an error in a change of 1.63 eV, against a bar of 0.50 and 1.60 for predicting no change"}}, "known_limit": "Against 12 measured cases on GaN and SiC, ten of this method's conduction edges were within about 0.8 eV, as often high as low. MgO's was about 3 eV too low, and that of an oxide of Al and Ti 1.5 eV too high. So a change in the barrier for electrons between insulators was no better than predicting none.", "caveats": ["By our own rule, a cell is partly crystallised if its cations' strongest Bragg peak is over half a perfect crystal's. Glassy ones have 0.15 to 0.4 of it, and some lie between.", "The hybrid's gaps of these glasses can miss those of real films by about 2 eV either way. Silica's is 9.9 eV against a measured 8.9 (Afanas'ev and Stesmans, 2000), and MgO's barriers on GaN are 2.3 eV for holes and 0.1 for electrons, against a measured 1.2 and 2.8 (Supardan and colleagues, 2019)."], "quench_ps": 13.8, "partly_crystallised": false, "strongest_bragg_peak_of_the_cations": 0.314, "barriers_ev": {"electrons": -0.055, "holes": 1.094}, "r2scan_gap_at_one_k_point_ev": 2.19, "largest_force_left_ev_angstrom": 0.096, "structure_from_learned_potential": {"lattice_angstrom": [[9.228, 5.328, 0.0], [-9.228, 5.328, 0.0], [0.0, 0.0, 45.743]], "sites_fractional": [["Si", 0.9975, 0.5018, 0.6002], ["Si", 0.1681, 0.8355, 0.5979], ["Si", 0.9999, 0.9999, 0.5989], ["Si", 0.1702, 0.341, 0.5996], ["Si", 0.3326, 0.6672, 0.599], ["Si", 0.3354, 0.1673, 0.5997], ["Si", 0.5014, 0.5042, 0.599], ["Si", 0.671, 0.8387, 0.6001], ["Si", 0.4979, 0.0002, 0.5998], ["Si", 0.667, 0.3383, 0.5989], ["Si", 0.8357, 0.668, 0.5988], ["Si", 0.8386, 0.1697, 0.5992], ["C", 0.1655, 0.6672, 0.5857], ["C", 0.3343, 0.0014, 0.5847], ["C", 0.1676, 0.1697, 0.587], ["C", 0.3342, 0.5025, 0.5844], ["C", 0.5019, 0.8353, 0.5863], ["C", 0.4998, 0.3347, 0.5855], ["C", 0.67, 0.6715, 0.5858], ["C", 0.836, 0.0033, 0.5851], ["C", 0.6684, 0.1685, 0.5871], ["C", 0.8335, 0.5014, 0.5847], ["C", 0.0014, 0.8356, 0.5847], ["C", 0.0016, 0.3368, 0.5856], ["Si", 0.166, 0.6663, 0.5443], ["Si", 0.3336, 0.0002, 0.5439], ["Si", 0.1669, 0.1674, 0.5447], ["Si", 0.3332, 0.5002, 0.5439], ["Si", 0.5003, 0.8334, 0.5446], ["Si", 0.4998, 0.3335, 0.5443], ["Si", 0.6672, 0.6677, 0.5444], ["Si", 0.8338, 0.0005, 0.544], ["Si", 0.667, 0.1669, 0.5447], ["Si", 0.8334, 0.5002, 0.5439], ["Si", 0.0, 0.8337, 0.5439], ["Si", 0.0003, 0.334, 0.5443], ["C", 0.1667, 0.5, 0.5304], ["C", 0.3333, 0.8333, 0.5304], ["C", 0.1667, 1.0, 0.5304], ["C", 0.3333, 0.3333, 0.5304], ["C", 0.5, 0.6667, 0.5304], ["C", 0.5, 0.1667, 0.5304], ["C", 0.6667, 0.5, 0.5304], ["C", 0.8333, 0.8333, 0.5304], ["C", 0.6667, 1.0, 0.5304], ["C", 0.8333, 0.3333, 0.5304], ["C", 0.0, 0.6667, 0.5304], ["C", 0.0, 0.1667, 0.5304], ["Si", 0.1667, 0.5, 0.489], ["Si", 0.3333, 0.8333, 0.489], ["Si", 0.1667, 1.0, 0.489], ["Si", 0.3333, 0.3333, 0.489], ["Si", 0.5, 0.6667, 0.489], ["Si", 0.5, 0.1667, 0.489], ["Si", 0.6667, 0.5, 0.489], ["Si", 0.8333, 0.8333, 0.489], ["Si", 0.6667, 1.0, 0.489], ["Si", 0.8333, 0.3333, 0.489], ["Si", 0.0, 0.6667, 0.489], ["Si", 0.0, 0.1667, 0.489], ["C", 0.1667, 0.6667, 0.4752], ["C", 0.3333, 0.0, 0.4752], ["C", 0.1667, 0.1667, 0.4752], ["C", 0.3333, 0.5, 0.4752], ["C", 0.5, 0.8333, 0.4752], ["C", 0.5, 0.3333, 0.4752], ["C", 0.6667, 0.6667, 0.4752], ["C", 0.8333, 0.0, 0.4752], ["C", 0.6667, 0.1667, 0.4752], ["C", 0.8333, 0.5, 0.4752], ["C", 0.0, 0.8333, 0.4752], ["C", 0.0, 0.3333, 0.4752], ["Si", 0.1667, 0.6667, 0.434], ["Si", 0.3333, 0.0, 0.434], ["Si", 0.1667, 0.1667, 0.434], ["Si", 0.3333, 0.5, 0.434], ["Si", 0.5, 0.8333, 0.434], ["Si", 0.5, 0.3333, 0.434], ["Si", 0.6667, 0.6667, 0.434], ["Si", 0.8333, 0.0, 0.434], ["Si", 0.6667, 0.1667, 0.434], ["Si", 0.8333, 0.5, 0.434], ["Si", 0.0, 0.8333, 0.434], ["Si", 0.0, 0.3333, 0.434], ["C", 1.0, 0.5, 0.4203], ["C", 0.1667, 0.8333, 0.4203], ["C", 0.0, 0.0, 0.4203], ["C", 0.1667, 0.3333, 0.4203], ["C", 0.3333, 0.6667, 0.4203], ["C", 0.3333, 0.1667, 0.4203], ["C", 0.5, 0.5, 0.4203], ["C", 0.6667, 0.8333, 0.4203], ["C", 0.5, 1.0, 0.4203], ["C", 0.6667, 0.3333, 0.4203], ["C", 0.8333, 0.6667, 0.4203], ["C", 0.8333, 0.1667, 0.4203], ["Si", 1.0, 0.5, 0.3789], ["Si", 0.1667, 0.8333, 0.3789], ["Si", 0.0, 0.0, 0.3789], ["Si", 0.1667, 0.3333, 0.3789], ["Si", 0.3333, 0.6667, 0.3789], ["Si", 0.3333, 0.1667, 0.3789], ["Si", 0.5, 0.5, 0.3789], ["Si", 0.6667, 0.8333, 0.3789], ["Si", 0.5, 1.0, 0.3789], ["Si", 0.6667, 0.3333, 0.3789], ["Si", 0.8333, 0.6667, 0.3789], ["Si", 0.8333, 0.1667, 0.3789], ["C", 0.1667, 0.6667, 0.3651], ["C", 0.3333, 0.0, 0.3651], ["C", 0.1667, 0.1667, 0.3651], ["C", 0.3333, 0.5, 0.3651], ["C", 0.5, 0.8333, 0.3651], ["C", 0.5, 0.3333, 0.3651], ["C", 0.6667, 0.6667, 0.3651], ["C", 0.8333, 0.0, 0.3651], ["C", 0.6667, 0.1667, 0.3651], ["C", 0.8333, 0.5, 0.3651], ["C", 0.0, 0.8333, 0.3651], ["C", 0.0, 0.3333, 0.3651], ["H", 0.1667, 0.6667, 0.3417], ["H", 0.3333, 0.0, 0.3417], ["H", 0.1667, 0.1667, 0.3417], ["H", 0.3333, 0.5, 0.3417], ["H", 0.5, 0.8333, 0.3417], ["H", 0.5, 0.3333, 0.3417], ["H", 0.6667, 0.6667, 0.3417], ["H", 0.8333, 0.0, 0.3417], ["H", 0.6667, 0.1667, 0.3417], ["H", 0.8333, 0.5, 0.3417], ["H", 0.0, 0.8333, 0.3417], ["H", 0.0, 0.3333, 0.3417], ["Si", 0.9968, 0.4972, 0.0009], ["Si", 0.1647, 0.8332, 0.0003], ["Si", 0.9977, 0.9988, 0.0005], ["Si", 0.1621, 0.3344, 0.9986], ["Si", 0.337, 0.6732, 0.9971], ["Si", 0.3327, 0.1672, 0.0002], ["Si", 0.497, 0.4979, 0.9983], ["Si", 0.6656, 0.8355, 0.9985], ["Si", 0.5017, 0.0014, 0.9995], ["Si", 0.6638, 0.3342, 0.0024], ["Si", 0.8336, 0.6688, 0.0012], ["Si", 0.8332, 0.1688, 0.0003], ["C", 0.1672, 0.6666, 0.0123], ["C", 0.3334, 0.0005, 0.013], ["C", 0.1654, 0.1682, 0.0125], ["C", 0.3319, 0.5021, 0.0112], ["C", 0.4997, 0.8349, 0.0137], ["C", 0.4967, 0.3339, 0.0145], ["C", 0.664, 0.6662, 0.0123], ["C", 0.8324, 0.0007, 0.0133], ["C", 0.6658, 0.1674, 0.0138], ["C", 0.8322, 0.5015, 0.0147], ["C", 0.9993, 0.8341, 0.0147], ["C", 0.9995, 0.3334, 0.0146], ["Si", 0.1675, 0.6667, 0.0544], ["Si", 0.3336, 0.0, 0.0548], ["Si", 0.1664, 0.1673, 0.0546], ["Si", 0.3331, 0.5008, 0.0539], ["Si", 0.4997, 0.8334, 0.0546], ["Si", 0.4992, 0.3338, 0.0554], ["Si", 0.6657, 0.6664, 0.0544], ["Si", 0.8329, 0.9999, 0.0548], ["Si", 0.6664, 0.1663, 0.0552], ["Si", 0.8333, 0.5005, 0.0556], ["Si", 0.9998, 0.8334, 0.0555], ["Si", 0.0002, 0.3333, 0.0553], ["C", 0.1667, 0.5, 0.0687], ["C", 0.3333, 0.8333, 0.0687], ["C", 0.1667, 1.0, 0.0687], ["C", 0.3333, 0.3333, 0.0687], ["C", 0.5, 0.6667, 0.0687], ["C", 0.5, 0.1667, 0.0687], ["C", 0.6667, 0.5, 0.0687], ["C", 0.8333, 0.8333, 0.0687], ["C", 0.6667, 1.0, 0.0687], ["C", 0.8333, 0.3333, 0.0687], ["C", 0.0, 0.6667, 0.0687], ["C", 0.0, 0.1667, 0.0687], ["Si", 0.1667, 0.5, 0.1101], ["Si", 0.3333, 0.8333, 0.1101], ["Si", 0.1667, 1.0, 0.1101], ["Si", 0.3333, 0.3333, 0.1101], ["Si", 0.5, 0.6667, 0.1101], ["Si", 0.5, 0.1667, 0.1101], ["Si", 0.6667, 0.5, 0.1101], ["Si", 0.8333, 0.8333, 0.1101], ["Si", 0.6667, 1.0, 0.1101], ["Si", 0.8333, 0.3333, 0.1101], ["Si", 0.0, 0.6667, 0.1101], ["Si", 0.0, 0.1667, 0.1101], ["C", 0.1667, 0.6667, 0.1239], ["C", 0.3333, 0.0, 0.1239], ["C", 0.1667, 0.1667, 0.1239], ["C", 0.3333, 0.5, 0.1239], ["C", 0.5, 0.8333, 0.1239], ["C", 0.5, 0.3333, 0.1239], ["C", 0.6667, 0.6667, 0.1239], ["C", 0.8333, 0.0, 0.1239], ["C", 0.6667, 0.1667, 0.1239], ["C", 0.8333, 0.5, 0.1239], ["C", 0.0, 0.8333, 0.1239], ["C", 0.0, 0.3333, 0.1239], ["Si", 0.1667, 0.6667, 0.1651], ["Si", 0.3333, 0.0, 0.1651], ["Si", 0.1667, 0.1667, 0.1651], ["Si", 0.3333, 0.5, 0.1651], ["Si", 0.5, 0.8333, 0.1651], ["Si", 0.5, 0.3333, 0.1651], ["Si", 0.6667, 0.6667, 0.1651], ["Si", 0.8333, 0.0, 0.1651], ["Si", 0.6667, 0.1667, 0.1651], ["Si", 0.8333, 0.5, 0.1651], ["Si", 0.0, 0.8333, 0.1651], ["Si", 0.0, 0.3333, 0.1651], ["C", 1.0, 0.5, 0.1788], ["C", 0.1667, 0.8333, 0.1788], ["C", 0.0, 0.0, 0.1788], ["C", 0.1667, 0.3333, 0.1788], ["C", 0.3333, 0.6667, 0.1788], ["C", 0.3333, 0.1667, 0.1788], ["C", 0.5, 0.5, 0.1788], ["C", 0.6667, 0.8333, 0.1788], ["C", 0.5, 1.0, 0.1788], ["C", 0.6667, 0.3333, 0.1788], ["C", 0.8333, 0.6667, 0.1788], ["C", 0.8333, 0.1667, 0.1788], ["Si", 1.0, 0.5, 0.2202], ["Si", 0.1667, 0.8333, 0.2202], ["Si", 0.0, 0.0, 0.2202], ["Si", 0.1667, 0.3333, 0.2202], ["Si", 0.3333, 0.6667, 0.2202], ["Si", 0.3333, 0.1667, 0.2202], ["Si", 0.5, 0.5, 0.2202], ["Si", 0.6667, 0.8333, 0.2202], ["Si", 0.5, 1.0, 0.2202], ["Si", 0.6667, 0.3333, 0.2202], ["Si", 0.8333, 0.6667, 0.2202], ["Si", 0.8333, 0.1667, 0.2202], ["C", 0.1667, 0.6667, 0.234], ["C", 0.3333, 0.0, 0.234], ["C", 0.1667, 0.1667, 0.234], ["C", 0.3333, 0.5, 0.234], ["C", 0.5, 0.8333, 0.234], ["C", 0.5, 0.3333, 0.234], ["C", 0.6667, 0.6667, 0.234], ["C", 0.8333, 0.0, 0.234], ["C", 0.6667, 0.1667, 0.234], ["C", 0.8333, 0.5, 0.234], ["C", 0.0, 0.8333, 0.234], ["C", 0.0, 0.3333, 0.234], ["H", 0.1667, 0.6667, 0.2574], ["H", 0.3333, 0.0, 0.2574], ["H", 0.1667, 0.1667, 0.2574], ["H", 0.3333, 0.5, 0.2574], ["H", 0.5, 0.8333, 0.2574], ["H", 0.5, 0.3333, 0.2574], ["H", 0.6667, 0.6667, 0.2574], ["H", 0.8333, 0.0, 0.2574], ["H", 0.6667, 0.1667, 0.2574], ["H", 0.8333, 0.5, 0.2574], ["H", 0.0, 0.8333, 0.2574], ["H", 0.0, 0.3333, 0.2574], ["N", 0.8231, 0.229, 0.7415], ["O", 0.1513, 0.8368, 0.9647], ["O", 0.9548, 0.7951, 0.804], ["O", 0.1695, 0.5838, 0.8583], ["Ta", 0.5019, 0.8424, 0.7094], ["Ta", 0.8532, 0.9903, 0.8875], ["O", 0.1874, 0.8772, 0.7606], ["Ta", 0.153, 0.1995, 0.8316], ["O", 0.6834, 0.7216, 0.7887], ["O", 0.1686, 0.457, 0.6882], ["O", 0.4167, 0.7145, 0.742], ["Ta", 0.368, 0.0343, 0.6643], ["O", 0.0141, 0.5452, 0.7552], ["O", 0.5727, 0.0094, 0.7412], ["N", 0.648, 0.9077, 0.8992], ["O", 0.861, 0.1687, 0.6359], ["O", 0.7933, 0.8823, 0.8474], ["O", 0.6076, 0.2817, 0.7385], ["O", 0.696, 0.8722, 0.6355], ["O", 0.6728, 0.3582, 0.6347], ["Ta", 0.6813, 0.1899, 0.7085], ["Ta", 0.5256, 0.6416, 0.7621], ["O", 0.1672, 0.6672, 0.8026], ["O", 0.3734, 0.8813, 0.6906], ["O", 0.5777, 0.3316, 0.849], ["O", 0.8427, 0.1816, 0.965], ["O", 0.3246, 0.6594, 0.6343], ["N", 0.382, 0.8877, 0.8998], ["O", 0.0071, 0.1321, 0.8606], ["O", 0.2831, 0.2009, 0.7247], ["Ta", 0.7928, 0.6927, 0.7136], ["O", 0.1806, 0.9762, 0.6808], ["O", 0.9765, 0.6697, 0.9182], ["Ta", 0.0276, 0.8631, 0.9381], ["O", 0.8479, 0.6718, 0.9646], ["N", 0.9783, 0.4843, 0.6378], ["N", 0.9722, 0.4764, 0.9639], ["N", 0.6844, 0.0153, 0.6901], ["O", 0.4799, 0.2053, 0.9052], ["Ta", 0.4898, 0.3297, 0.7158], ["O", 0.2014, 0.3965, 0.8281], ["Ta", 0.8236, 0.0054, 0.6656], ["O", 0.3894, 0.587, 0.7927], ["N", 0.4945, 0.5164, 0.6353], ["O", 0.9878, 0.9816, 0.6354], ["O", 0.3475, 0.1788, 0.9641], ["O", 0.4863, 0.4745, 0.962], ["O", 0.4082, 0.0021, 0.8464], ["O", 0.8716, 0.2791, 0.7958], ["O", 0.3391, 0.1514, 0.635], ["O", 0.1677, 0.8456, 0.634], ["Ta", 0.2688, 0.9776, 0.8807], ["O", 0.7258, 0.9815, 0.792], ["O", 0.8638, 0.8611, 0.6849], ["Ta", 0.0468, 0.7257, 0.7763], ["O", 0.1716, 0.3627, 0.6356], ["O", 0.4907, 0.699, 0.6838], ["Ta", 0.014, 0.8358, 0.6595], ["N", 0.8557, 0.6675, 0.636], ["Ta", 0.0011, 0.3515, 0.6634], ["Ta", 0.2791, 0.6084, 0.8234], ["O", 0.5077, 0.0001, 0.9632], ["Ta", 0.8032, 0.4948, 0.662], ["O", 0.8992, 0.8707, 0.9074], ["Ta", 0.6721, 0.311, 0.8843], ["Ta", 0.1752, 0.284, 0.7088], ["O", 0.6641, 0.4638, 0.9137], ["O", 0.1145, 0.7988, 0.8704], ["Ta", 0.6869, 0.1164, 0.7759], ["O", 0.1394, 0.3317, 0.9625], ["N", 0.6728, 0.5063, 0.6953], ["Ta", 0.9828, 0.363, 0.7622], ["O", 0.86, 0.4746, 0.8682], ["O", 0.4972, 0.4706, 0.7461], ["O", 0.6617, 0.1409, 0.8712], ["O", 0.013, 0.073, 0.8037], ["O", 0.9522, 0.6806, 0.6878], ["N", 0.8374, 0.3429, 0.6858], ["O", 0.8109, 0.3354, 0.9176], ["Ta", 0.5172, 0.9224, 0.871], ["O", 0.9372, 0.1569, 0.9125], ["Ta", 0.0422, 0.5933, 0.8838], ["Ta", 0.5197, 0.8578, 0.9397], ["O", 0.3288, 0.2407, 0.804], ["Ta", 0.5021, 0.3242, 0.941], ["Ta", 0.4343, 0.182, 0.8266], ["O", 0.4433, 0.7623, 0.8429], ["Ta", 0.9864, 0.3166, 0.9376], ["O", 0.3626, 0.3899, 0.6884], ["O", 0.4821, 0.0009, 0.6352], ["O", 0.355, 0.6989, 0.961], ["O", 0.1822, 0.9991, 0.9159], ["O", 0.8866, 0.6935, 0.7473], ["O", 0.6724, 0.7618, 0.7298], ["Ta", 0.8327, 0.4996, 0.9425], ["O", 0.552, 0.143, 0.7979], ["N", 0.2634, 0.1272, 0.8548], ["N", 0.0066, 0.1705, 0.6849], ["N", 0.5077, 0.1885, 0.6881], ["Ta", 0.8386, 0.8852, 0.8086], ["N", 0.656, 0.3445, 0.9648], ["O", 0.0845, 0.4815, 0.9104], ["Ta", 0.3702, 0.5378, 0.659], ["N", 0.6538, 0.8423, 0.9616], ["O", 0.1343, 0.3375, 0.7458], ["O", 0.9977, 0.9818, 0.9646]]}, "structure_after_r2scan": {"lattice_angstrom": [[9.228, 5.328, 0.0], [-9.228, 5.328, 0.0], [0.0, 0.0, 45.743]], "sites_fractional": [["Si", 0.998, 0.4999, 0.5999], ["Si", 0.1687, 0.8339, 0.5976], ["Si", 0.0004, 0.998, 0.5989], ["Si", 0.1708, 0.3389, 0.5995], ["Si", 0.3333, 0.6659, 0.599], ["Si", 0.336, 0.1656, 0.5996], ["Si", 0.502, 0.5027, 0.5988], ["Si", 0.6712, 0.8374, 0.5999], ["Si", 0.4985, 0.9986, 0.5995], ["Si", 0.6672, 0.3366, 0.5987], ["Si", 0.8362, 0.6657, 0.5988], ["Si", 0.8389, 0.168, 0.5991], ["C", 0.1663, 0.6661, 0.5858], ["C", 0.3347, 0.0001, 0.5846], ["C", 0.1682, 0.168, 0.5872], ["C", 0.3346, 0.5011, 0.5844], ["C", 0.502, 0.8339, 0.5863], ["C", 0.5001, 0.3333, 0.5855], ["C", 0.6706, 0.6702, 0.586], ["C", 0.8365, 0.002, 0.5852], ["C", 0.669, 0.1673, 0.5873], ["C", 0.8337, 0.4995, 0.5846], ["C", 0.0019, 0.834, 0.5848], ["C", 0.002, 0.3349, 0.5857], ["Si", 0.1661, 0.666, 0.5442], ["Si", 0.3336, 1.0, 0.5438], ["Si", 0.167, 0.167, 0.5447], ["Si", 0.3333, 0.5, 0.5439], ["Si", 0.5003, 0.8331, 0.5445], ["Si", 0.4997, 0.3332, 0.5442], ["Si", 0.6674, 0.6675, 0.5444], ["Si", 0.8339, 0.0003, 0.544], ["Si", 0.6672, 0.1667, 0.5446], ["Si", 0.8335, 0.4999, 0.5439], ["Si", 0.0, 0.8333, 0.5438], ["Si", 0.0004, 0.3338, 0.5443], ["C", 0.1667, 0.5, 0.5304], ["C", 0.3333, 0.8333, 0.5304], ["C", 0.1667, 1.0, 0.5304], ["C", 0.3333, 0.3333, 0.5304], ["C", 0.5, 0.6667, 0.5304], ["C", 0.5, 0.1667, 0.5304], ["C", 0.6667, 0.5, 0.5304], ["C", 0.8333, 0.8333, 0.5304], ["C", 0.6667, 1.0, 0.5304], ["C", 0.8333, 0.3333, 0.5304], ["C", 0.0, 0.6667, 0.5304], ["C", 0.0, 0.1667, 0.5304], ["Si", 0.1667, 0.5, 0.489], ["Si", 0.3333, 0.8333, 0.489], ["Si", 0.1667, 1.0, 0.489], ["Si", 0.3333, 0.3333, 0.489], ["Si", 0.5, 0.6667, 0.489], ["Si", 0.5, 0.1667, 0.489], ["Si", 0.6667, 0.5, 0.489], ["Si", 0.8333, 0.8333, 0.489], ["Si", 0.6667, 1.0, 0.489], ["Si", 0.8333, 0.3333, 0.489], ["Si", 0.0, 0.6667, 0.489], ["Si", 0.0, 0.1667, 0.489], ["C", 0.1667, 0.6667, 0.4752], ["C", 0.3333, 0.0, 0.4752], ["C", 0.1667, 0.1667, 0.4752], ["C", 0.3333, 0.5, 0.4752], ["C", 0.5, 0.8333, 0.4752], ["C", 0.5, 0.3333, 0.4752], ["C", 0.6667, 0.6667, 0.4752], ["C", 0.8333, 0.0, 0.4752], ["C", 0.6667, 0.1667, 0.4752], ["C", 0.8333, 0.5, 0.4752], ["C", 0.0, 0.8333, 0.4752], ["C", 0.0, 0.3333, 0.4752], ["Si", 0.1667, 0.6667, 0.434], ["Si", 0.3333, 0.0, 0.434], ["Si", 0.1667, 0.1667, 0.434], ["Si", 0.3333, 0.5, 0.434], ["Si", 0.5, 0.8333, 0.434], ["Si", 0.5, 0.3333, 0.434], ["Si", 0.6667, 0.6667, 0.434], ["Si", 0.8333, 0.0, 0.434], ["Si", 0.6667, 0.1667, 0.434], ["Si", 0.8333, 0.5, 0.434], ["Si", 0.0, 0.8333, 0.434], ["Si", 0.0, 0.3333, 0.434], ["C", 1.0, 0.5, 0.4203], ["C", 0.1667, 0.8333, 0.4203], ["C", 0.0, 0.0, 0.4203], ["C", 0.1667, 0.3333, 0.4203], ["C", 0.3333, 0.6667, 0.4203], ["C", 0.3333, 0.1667, 0.4203], ["C", 0.5, 0.5, 0.4203], ["C", 0.6667, 0.8333, 0.4203], ["C", 0.5, 1.0, 0.4203], ["C", 0.6667, 0.3333, 0.4203], ["C", 0.8333, 0.6667, 0.4203], ["C", 0.8333, 0.1667, 0.4203], ["Si", 1.0, 0.5, 0.3789], ["Si", 0.1667, 0.8333, 0.3789], ["Si", 0.0, 0.0, 0.3789], ["Si", 0.1667, 0.3333, 0.3789], ["Si", 0.3333, 0.6667, 0.3789], ["Si", 0.3333, 0.1667, 0.3789], ["Si", 0.5, 0.5, 0.3789], ["Si", 0.6667, 0.8333, 0.3789], ["Si", 0.5, 1.0, 0.3789], ["Si", 0.6667, 0.3333, 0.3789], ["Si", 0.8333, 0.6667, 0.3789], ["Si", 0.8333, 0.1667, 0.3789], ["C", 0.1667, 0.6667, 0.3651], ["C", 0.3333, 0.0, 0.3651], ["C", 0.1667, 0.1667, 0.3651], ["C", 0.3333, 0.5, 0.3651], ["C", 0.5, 0.8333, 0.3651], ["C", 0.5, 0.3333, 0.3651], ["C", 0.6667, 0.6667, 0.3651], ["C", 0.8333, 0.0, 0.3651], ["C", 0.6667, 0.1667, 0.3651], ["C", 0.8333, 0.5, 0.3651], ["C", 0.0, 0.8333, 0.3651], ["C", 0.0, 0.3333, 0.3651], ["H", 0.1667, 0.6667, 0.3417], ["H", 0.3333, 0.0, 0.3417], ["H", 0.1667, 0.1667, 0.3417], ["H", 0.3333, 0.5, 0.3417], ["H", 0.5, 0.8333, 0.3417], ["H", 0.5, 0.3333, 0.3417], ["H", 0.6667, 0.6667, 0.3417], ["H", 0.8333, 0.0, 0.3417], ["H", 0.6667, 0.1667, 0.3417], ["H", 0.8333, 0.5, 0.3417], ["H", 0.0, 0.8333, 0.3417], ["H", 0.0, 0.3333, 0.3417], ["Si", 0.9958, 0.4944, 0.0009], ["Si", 0.164, 0.8307, 0.0005], ["Si", 0.9969, 0.9959, 0.0005], ["Si", 0.1613, 0.3317, 0.999], ["Si", 0.3357, 0.6699, 0.9975], ["Si", 0.332, 0.1647, 0.0003], ["Si", 0.4955, 0.4954, 0.9984], ["Si", 0.6653, 0.833, 0.9989], ["Si", 0.5008, 0.9986, 0.9996], ["Si", 0.6621, 0.3315, 0.0024], ["Si", 0.8327, 0.6661, 0.0012], ["Si", 0.8323, 0.1663, 0.0006], ["C", 0.1662, 0.6643, 0.0125], ["C", 0.3326, 0.9981, 0.013], ["C", 0.1647, 0.1656, 0.0125], ["C", 0.331, 0.4996, 0.0115], ["C", 0.499, 0.8326, 0.0139], ["C", 0.4955, 0.3318, 0.0147], ["C", 0.6634, 0.6636, 0.0123], ["C", 0.8322, 0.9986, 0.0134], ["C", 0.6649, 0.1652, 0.0138], ["C", 0.8312, 0.4992, 0.0147], ["C", 0.9985, 0.8316, 0.0147], ["C", 0.9987, 0.3311, 0.0148], ["Si", 0.1671, 0.6661, 0.0545], ["Si", 0.3335, 0.9996, 0.0548], ["Si", 0.1662, 0.1667, 0.0546], ["Si", 0.3329, 0.5002, 0.054], ["Si", 0.4996, 0.833, 0.0548], ["Si", 0.4989, 0.3333, 0.0554], ["Si", 0.6655, 0.6658, 0.0545], ["Si", 0.8329, 0.9996, 0.0548], ["Si", 0.6662, 0.166, 0.0551], ["Si", 0.833, 0.5, 0.0556], ["Si", 0.9996, 0.8329, 0.0555], ["Si", 0.0001, 0.3329, 0.0554], ["C", 0.1667, 0.5, 0.0687], ["C", 0.3333, 0.8333, 0.0687], ["C", 0.1667, 1.0, 0.0687], ["C", 0.3333, 0.3333, 0.0687], ["C", 0.5, 0.6667, 0.0687], ["C", 0.5, 0.1667, 0.0687], ["C", 0.6667, 0.5, 0.0687], ["C", 0.8333, 0.8333, 0.0687], ["C", 0.6667, 1.0, 0.0687], ["C", 0.8333, 0.3333, 0.0687], ["C", 0.0, 0.6667, 0.0687], ["C", 0.0, 0.1667, 0.0687], ["Si", 0.1667, 0.5, 0.1101], ["Si", 0.3333, 0.8333, 0.1101], ["Si", 0.1667, 1.0, 0.1101], ["Si", 0.3333, 0.3333, 0.1101], ["Si", 0.5, 0.6667, 0.1101], ["Si", 0.5, 0.1667, 0.1101], ["Si", 0.6667, 0.5, 0.1101], ["Si", 0.8333, 0.8333, 0.1101], ["Si", 0.6667, 1.0, 0.1101], ["Si", 0.8333, 0.3333, 0.1101], ["Si", 0.0, 0.6667, 0.1101], ["Si", 0.0, 0.1667, 0.1101], ["C", 0.1667, 0.6667, 0.1239], ["C", 0.3333, 0.0, 0.1239], ["C", 0.1667, 0.1667, 0.1239], ["C", 0.3333, 0.5, 0.1239], ["C", 0.5, 0.8333, 0.1239], ["C", 0.5, 0.3333, 0.1239], ["C", 0.6667, 0.6667, 0.1239], ["C", 0.8333, 0.0, 0.1239], ["C", 0.6667, 0.1667, 0.1239], ["C", 0.8333, 0.5, 0.1239], ["C", 0.0, 0.8333, 0.1239], ["C", 0.0, 0.3333, 0.1239], ["Si", 0.1667, 0.6667, 0.1651], ["Si", 0.3333, 0.0, 0.1651], ["Si", 0.1667, 0.1667, 0.1651], ["Si", 0.3333, 0.5, 0.1651], ["Si", 0.5, 0.8333, 0.1651], ["Si", 0.5, 0.3333, 0.1651], ["Si", 0.6667, 0.6667, 0.1651], ["Si", 0.8333, 0.0, 0.1651], ["Si", 0.6667, 0.1667, 0.1651], ["Si", 0.8333, 0.5, 0.1651], ["Si", 0.0, 0.8333, 0.1651], ["Si", 0.0, 0.3333, 0.1651], ["C", 1.0, 0.5, 0.1788], ["C", 0.1667, 0.8333, 0.1788], ["C", 0.0, 0.0, 0.1788], ["C", 0.1667, 0.3333, 0.1788], ["C", 0.3333, 0.6667, 0.1788], ["C", 0.3333, 0.1667, 0.1788], ["C", 0.5, 0.5, 0.1788], ["C", 0.6667, 0.8333, 0.1788], ["C", 0.5, 1.0, 0.1788], ["C", 0.6667, 0.3333, 0.1788], ["C", 0.8333, 0.6667, 0.1788], ["C", 0.8333, 0.1667, 0.1788], ["Si", 1.0, 0.5, 0.2202], ["Si", 0.1667, 0.8333, 0.2202], ["Si", 0.0, 0.0, 0.2202], ["Si", 0.1667, 0.3333, 0.2202], ["Si", 0.3333, 0.6667, 0.2202], ["Si", 0.3333, 0.1667, 0.2202], ["Si", 0.5, 0.5, 0.2202], ["Si", 0.6667, 0.8333, 0.2202], ["Si", 0.5, 1.0, 0.2202], ["Si", 0.6667, 0.3333, 0.2202], ["Si", 0.8333, 0.6667, 0.2202], ["Si", 0.8333, 0.1667, 0.2202], ["C", 0.1667, 0.6667, 0.234], ["C", 0.3333, 0.0, 0.234], ["C", 0.1667, 0.1667, 0.234], ["C", 0.3333, 0.5, 0.234], ["C", 0.5, 0.8333, 0.234], ["C", 0.5, 0.3333, 0.234], ["C", 0.6667, 0.6667, 0.234], ["C", 0.8333, 0.0, 0.234], ["C", 0.6667, 0.1667, 0.234], ["C", 0.8333, 0.5, 0.234], ["C", 0.0, 0.8333, 0.234], ["C", 0.0, 0.3333, 0.234], ["H", 0.1667, 0.6667, 0.2574], ["H", 0.3333, 0.0, 0.2574], ["H", 0.1667, 0.1667, 0.2574], ["H", 0.3333, 0.5, 0.2574], ["H", 0.5, 0.8333, 0.2574], ["H", 0.5, 0.3333, 0.2574], ["H", 0.6667, 0.6667, 0.2574], ["H", 0.8333, 0.0, 0.2574], ["H", 0.6667, 0.1667, 0.2574], ["H", 0.8333, 0.5, 0.2574], ["H", 0.0, 0.8333, 0.2574], ["H", 0.0, 0.3333, 0.2574], ["N", 0.8248, 0.2246, 0.7413], ["O", 0.15, 0.8307, 0.9649], ["O", 0.9462, 0.777, 0.806], ["O", 0.1668, 0.568, 0.8591], ["Ta", 0.5009, 0.8368, 0.7089], ["Ta", 0.8496, 0.9813, 0.888], ["O", 0.1875, 0.8706, 0.7646], ["Ta", 0.1501, 0.1854, 0.8315], ["O", 0.6776, 0.7087, 0.7894], ["O", 0.1641, 0.4489, 0.6888], ["O", 0.4177, 0.7121, 0.7421], ["Ta", 0.3671, 0.0285, 0.6637], ["O", 0.0079, 0.5375, 0.7553], ["O", 0.5725, 0.0051, 0.7409], ["N", 0.6439, 0.8967, 0.9001], ["O", 0.8624, 0.1668, 0.6361], ["O", 0.7861, 0.8716, 0.848], ["O", 0.6064, 0.2756, 0.7383], ["O", 0.6951, 0.8687, 0.6355], ["O", 0.6718, 0.3556, 0.6347], ["Ta", 0.6803, 0.1829, 0.7085], ["Ta", 0.5236, 0.6348, 0.7618], ["O", 0.1561, 0.6457, 0.8034], ["O", 0.3716, 0.8745, 0.6901], ["O", 0.5746, 0.3211, 0.8495], ["O", 0.8397, 0.1752, 0.9652], ["O", 0.3257, 0.6552, 0.6345], ["N", 0.3789, 0.8758, 0.8997], ["O", 0.0067, 0.1192, 0.8611], ["O", 0.2837, 0.1964, 0.7247], ["Ta", 0.7945, 0.6895, 0.7136], ["O", 0.1805, 0.9714, 0.6809], ["O", 0.9753, 0.6615, 0.9182], ["Ta", 0.0232, 0.8532, 0.9386], ["O", 0.847, 0.6667, 0.9645], ["N", 0.9797, 0.4815, 0.6376], ["N", 0.9693, 0.4698, 0.964], ["N", 0.6846, 0.0102, 0.6905], ["O", 0.4802, 0.1966, 0.906], ["Ta", 0.4875, 0.321, 0.7155], ["O", 0.1983, 0.3826, 0.8284], ["Ta", 0.8236, 0.0009, 0.6653], ["O", 0.3845, 0.5779, 0.7922], ["N", 0.4953, 0.5122, 0.6353], ["O", 0.9871, 0.9769, 0.6354], ["O", 0.3469, 0.1747, 0.9642], ["O", 0.4845, 0.4726, 0.9621], ["O", 0.4089, 0.9931, 0.847], ["O", 0.8704, 0.2671, 0.796], ["O", 0.34, 0.1484, 0.6351], ["O", 0.168, 0.8422, 0.634], ["Ta", 0.2652, 0.9646, 0.8809], ["O", 0.7263, 0.9705, 0.7912], ["O", 0.8617, 0.8556, 0.6846], ["Ta", 0.0415, 0.7147, 0.7774], ["O", 0.1743, 0.3605, 0.6357], ["O", 0.4887, 0.6919, 0.684], ["Ta", 0.0138, 0.8316, 0.6594], ["N", 0.857, 0.6628, 0.6361], ["Ta", 0.9986, 0.3489, 0.6631], ["Ta", 0.2745, 0.5929, 0.8235], ["O", 0.5074, 0.9946, 0.9633], ["Ta", 0.7991, 0.4888, 0.6624], ["O", 0.8934, 0.8613, 0.9081], ["Ta", 0.6693, 0.3004, 0.8845], ["Ta", 0.1729, 0.2789, 0.7086], ["O", 0.6617, 0.4561, 0.9136], ["O", 0.1121, 0.7871, 0.87], ["Ta", 0.689, 0.108, 0.7758], ["O", 0.1388, 0.3275, 0.9628], ["N", 0.6733, 0.5022, 0.6955], ["Ta", 0.9828, 0.3576, 0.7627], ["O", 0.8589, 0.4618, 0.8686], ["O", 0.4977, 0.465, 0.7459], ["O", 0.6603, 0.1301, 0.8722], ["O", 0.0091, 0.0578, 0.8042], ["O", 0.9515, 0.6765, 0.688], ["N", 0.8356, 0.3388, 0.6857], ["O", 0.807, 0.3251, 0.9184], ["Ta", 0.5144, 0.9097, 0.871], ["O", 0.9344, 0.1483, 0.9128], ["Ta", 0.0409, 0.5831, 0.8839], ["Ta", 0.52, 0.8508, 0.9405], ["O", 0.3268, 0.2299, 0.8047], ["Ta", 0.4985, 0.3215, 0.941], ["Ta", 0.4354, 0.1718, 0.8263], ["O", 0.4377, 0.7477, 0.8433], ["Ta", 0.9848, 0.3084, 0.938], ["O", 0.3615, 0.3849, 0.6883], ["O", 0.4831, 0.9969, 0.6352], ["O", 0.3541, 0.693, 0.9614], ["O", 0.1785, 0.9862, 0.9158], ["O", 0.8893, 0.6944, 0.7477], ["O", 0.6726, 0.7566, 0.73], ["Ta", 0.8301, 0.4916, 0.9425], ["O", 0.5546, 0.1342, 0.7985], ["N", 0.2609, 0.1123, 0.8545], ["N", 0.0048, 0.1639, 0.6846], ["N", 0.508, 0.1827, 0.6877], ["Ta", 0.833, 0.8709, 0.8093], ["N", 0.6521, 0.342, 0.9648], ["O", 0.0825, 0.4736, 0.9114], ["Ta", 0.37, 0.5314, 0.6585], ["N", 0.6546, 0.8371, 0.962], ["O", 0.1323, 0.3299, 0.746], ["O", 0.9962, 0.9759, 0.9646]]}, "definitions": "The barrier for holes is the channel's valence edge less the insulator's, and that for electrons is the insulator's conduction edge less the channel's. By our own rule, the glass's valence edge passes over one filled level for every 20 anions, which in oxides usually puts it 0.2 to 0.7 eV under the highest, and with nitrogen can put it further. Its conduction edge passes over up to as many empty levels that are spread over fewer than ten atoms.", "run_times": ["r²SCAN and HSE06 on the channel's crystal (8 atoms): 8 s on 16 vCPUs (Intel Xeon).", "melt, quench and vibrations of the glass with PET-MAD, 6 runs (98 atoms): 875 to 1,927 s each on 4 vCPUs (AMD EPYC, Intel Xeon).", "r²SCAN relaxation of the glass in the DFT code, 6 runs (98 atoms): 231 to 606 s each on 16 vCPUs (AMD EPYC, Intel Xeon).", "levels of the glass in the DFT code, once with HSE06 and twice with dielectric-dependent PBE0, 6 runs (98 atoms): 158 to 317 s each on 16 vCPUs (AMD EPYC).", "melt and quench of the insulator on the channel with PET-MAD, 10 runs (274 atoms): 662 to 1,821 s each on 16 vCPUs (AMD EPYC, Intel Xeon).", "r²SCAN relaxation of the stack in the DFT code, 10 runs (370 atoms): 206 to 547 s each on 16 vCPUs (AMD EPYC, Intel Xeon)."]}